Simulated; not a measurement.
{"step": "Ta(CH3)2Cl2* → Ta(CH3)Cl2* + CH3*", "face": "Al₃Ta(110)", "about": "Part of a network of reactions for the thermal atomic layer deposition of Al3Ta on itself. The slab was cut from the crystal at rev-vdW-DF2's lattice (a = 3.846, c = 8.550 Å), and is 8.1 Å thick, with its lowest 57% of atoms held and Al outermost. In rev-vdW-DF2 it had the lowest surface energy of 23 endings of 9 low-index faces that aren't polar, each in its smallest cell, at chemical potentials midway between those of the film's equilibria with its two neighbouring solids. In rev-vdW-DF2's tests of this slab with Cl, CO and an adatom, a finer k-mesh than the energies' moved an energy of adsorption by up to 0.01 eV (0.7%), a wider cell (where the site was the same) by 0.01 eV (0.6%), and more held layers by 0.04 eV (2.3%), where the percentages are of those energies' mean size.", "method": "Plane-wave PAW DFT in our DFT code. rev-vdW-DF2 made the structures and vibrations, from starts that learned potentials proposed, and r²SCAN+rVV10, optB88-vdW and RPBE are single points on those structures. optB88-vdW is close kin to rev-vdW-DF2, so their agreement shows little, and RPBE has no dispersion, so it binds large fragments too weakly. A star marks what is adsorbed. Each fragment is alone in its cell on a clean face, where a film that grows is crowded and rough. Energies are electronic, with no zero-point energy unless they say so. The slab is Al66Ta18, with its lowest 48 atoms held, in a cell of 1.40 nm² by 25 Å, with a dipole correction. Its k-mesh is 2×2 shifted for structures and 3×3 for energies, which are extrapolated from a Gaussian smearing of 0.2 eV. Each energy had a search for lower electronic states. rev-vdW-DF2's also tested for a magnet, and the other methods have spin only where it found one. Wavenumbers are with the slab held still, so by the reduced mass the stretch of a bond to one of its atoms is too low, by up to about half where that atom is much the lighter. Reactants and products are each at their lowest found, and apart, from runs that aren't among those timed here. Atoms count as bonded within 1.22 times the sum of their covalent radii plus 0.1 Å, and hollows of different stacking aren't told apart.", "search": "The learned potential PET-MAD began 18 scans and 40 guesses with the bonds half made, and refined the lowest, which it also tried at 24 other places. Another learned potential climbed from 32 copies of the lowest tops. DFT tried 3 of the lowest paths, and a lower one may exist. Moves between sites and conformers are taken to be faster than the step. One calculator jumped between all these structures, which is the likely cause of any warning on its trajectory's energy.", "known_errors": ["Against 15 barriers of small molecules on Ru, Rh, Ir and NiAl, derived from measurements (three are those of functionals that match molecular beams, one of them RPBE), the mean absolute error was 0.41 eV (46% of the mean size) in rev-vdW-DF2, 0.50 (55%) in r²SCAN+rVV10, 0.35 (39%) in optB88-vdW and 0.16 (18%) in RPBE. On average rev-vdW-DF2 put the 7 from the gas 0.56 eV (77%) too low, the 5 splittings on the surface 0.29 eV (31%) too low and the 3 recombinations 0.28 eV (22%) too high. In rev-vdW-DF2, 29 differences between them of over 0.2 eV (0.87 on average) were 58% off, and 86% had the right sign. So rev-vdW-DF2 missed our pass mark (0.2 eV and 25%, with differences under 50% off and 85% right in sign). RPBE met it. Trends between faces are barely tested. No measured case had a halogen, a precursor or a large ligand, or was on Mo or a silicide.", "In all 26 whole reactions that were checked against tabulated enthalpies (of metal halides, carbonyls and RuO₄), all four methods put the way from the gaseous precursor to the film too far uphill, by a mean 1.6 to 1.9 eV a molecule (47% to 57% of the mean size). Their spread doesn't show this error, and how it's shared among the steps is unknown.", "A random 162 steps were searched again on PET-MAD alone, about three times as hard and from another seed. In rev-vdW-DF2 its top was over 0.1 eV lower (about 14% of a typical barrier) in 24, and that much higher in 11. Only 10 of the lower ones were converged saddles that lead to the products, and those were at most 0.5 eV lower.", "As a test of the program alone, VASP made r²SCAN+rVV10 single points on the same structures for 1099 steps of smaller fragments without spin. Its barriers differed from our DFT code's by a mean 0.004 eV (0.6% of their mean size), and by at most 0.03."], "outcome": "The top is a saddle that was converged on DFT's forces, with a negative curvature along its mode. DFT relaxations from its two sides gave the structures before and after it. Those could stop at 0.05 eV/Å, so either may be a shelf and no true minimum.", "top_above_the_reactants_eV": {"rev-vdW-DF2": 0.58, "r²SCAN+rVV10": 0.66, "optB88-vdW": 0.53, "RPBE": 0.5, "range": "0.16 eV, 28% of their mean size (0.13 eV without RPBE)"}, "reaction_energy_eV": {"rev-vdW-DF2": 0.15, "r²SCAN+rVV10": 0.24, "optB88-vdW": 0.1, "RPBE": -0.06, "range": "0.30 eV, 218% of their mean size (0.14 eV without RPBE)", "signs": "differ, but only by RPBE's"}, "rates": {"about": "By transition-state theory, at kT/h over the highest in free energy of the top and the two sides, with no tunnelling, diffusion or count of equivalent paths. Where two fragments meet, a constant is per site, and is to be multiplied by both coverages. The adsorbate's atoms vibrate harmonically on a rigid slab, with imaginary modes and those under 50 cm⁻¹ raised to that, which understates the entropy of what is loosely bound.", "°C": [200, 300, 400], "forward": {"rev-vdW-DF2_zero_point_change_to_the_top_eV": -0.01, "rev-vdW-DF2_prefactor_over_the_top_at_300_°C_per_s": "1.6e+13", "log10_rate_constant_per_s": {"rev-vdW-DF2": [7.2, 8.3, 9.0], "r²SCAN+rVV10": [6.2, 7.5, 8.3], "optB88-vdW": [7.6, 8.6, 9.3], "RPBE": [7.9, 8.9, 9.6], "range": [1.7, 1.4, 1.3], "range_without_RPBE": [1.4, 1.1, 1.0]}}, "backward": {"rev-vdW-DF2_zero_point_change_to_the_top_eV": 0.01, "rev-vdW-DF2_prefactor_over_the_top_at_300_°C_per_s": "5.6e+11", "log10_rate_constant_per_s": {"rev-vdW-DF2": [7.1, 7.9, 8.5], "r²SCAN+rVV10": [7.2, 8.0, 8.5], "optB88-vdW": [7.0, 7.8, 8.4], "RPBE": [5.7, 6.7, 7.5], "range": [1.5, 1.3, 1.0], "range_without_RPBE": [0.2, 0.2, 0.1]}}}, "in_rev-vdW-DF2": {"apart": {"Ta(CH3)2Cl2*": "Ta to 4 Al and 1 Ta; C to 1 Al (×2); Cl to 1 Al (×2)", "Ta(CH3)Cl2*": "Ta to 4 Al and 1 Ta; C to 1 Al; Cl to 1 Al (×2)", "CH3*": "C to 1 Al"}, "along_the_path": {"before": {"eV_against_the_top_on_the_structures_mesh": -0.59, "parting_Ta1–C6_Å": 2.32, "bonded": "Ta to 4 Al and 1 Ta; C to 1 Al (×2); Cl to 1 Al (×2)"}, "top": {"eV_against_the_top_on_the_structures_mesh": 0.0, "parting_Ta1–C6_Å": 3.27, "bonded": "Ta to 4 Al and 1 Ta; C to 1 Al (×2); Cl to 1 Al"}, "after": {"eV_against_the_top_on_the_structures_mesh": -0.02, "parting_Ta1–C6_Å": 3.59, "bonded": "Ta to 5 Al and 1 Ta; C to 1 Al (×2); Cl to 1 Al"}}, "at_the_top": {"bonds_to_the_slab_Å": {"Ta1–Ta(s)": [2.67], "Ta1–Al(s)": [2.72, 2.79, 3.01, 3.08], "C2–Al(s)": [2.17], "C6–Al(s)": [2.05], "Cl11–Al(s)": [2.64]}, "own_bonds_Å": {"Ta1–C2": 2.38, "Ta1–Cl10": 2.46, "Ta1–Cl11": 2.38}, "bader_charge_e": -1.96, "bader_charges_e": {"Ta1": 0.73, "C2": -0.7, "C6": -0.66, "Cl10": -0.66, "Cl11": -0.67}, "work_function_eV": {"clean": 4.01, "with_it": 4.2}, "d_band_centre_of_the_bonded_atoms_when_clean_eV": 0.47, "largest_move_of_a_slab_atom_Å": 0.29, "wavenumbers_cm-1": "60i 45 67 77 82 89 105 129 153 182 247 255 281 309 353 378 416 555 598 620 688 1161 1216 1334 1371 1384 1392 2832 2901 2912 2975 2997 3005", "structure_Å": "Ta1 0.00 0.00 1.40; C2 -1.10 1.94 2.25; H3 -0.81 3.01 2.29; H4 -2.16 1.85 2.52; H5 -0.53 1.50 3.10; C6 2.12 2.32 2.31; H7 3.15 1.96 2.49; H8 2.09 3.40 2.52; H9 1.49 1.83 3.06; Cl10 -2.07 -0.88 2.42; Cl11 1.83 -1.06 2.50; Ta(s) 0.37 0.11 -1.23; Al(s) 1.73 -2.06 0.06; Al(s) -1.02 2.26 0.11; Al(s) -0.99 -2.18 0.11; Al(s) 1.79 2.24 0.29"}}, "run_times": ["a search for a fragment's poses with the learned potential PET-MAD (95 atoms): 717 s on 16 vCPUs (AMD EPYC).", "a search for a step's saddles with the learned potential PET-MAD (95 atoms): 1,379 s on 16 vCPUs (Intel Xeon).", "rev-vdW-DF2 search for a saddle and its ends in our DFT code, with the learned potential PET-MAD choosing the steps, 2 runs (95 atoms): 556 to 573 s each on 16 vCPUs (AMD EPYC).", "rev-vdW-DF2 relaxation of a slab in our DFT code (84 atoms): 35 s on 16 vCPUs (AMD EPYC).", "rev-vdW-DF2 single point on a slab in our DFT code, with a search for lower electronic states, 3 runs (84 to 95 atoms): 18 to 653 s each on 16 vCPUs (AMD EPYC, Intel Xeon).", "r²SCAN+rVV10 single point on a slab in our DFT code, with a search for lower electronic states, 2 runs (84 to 95 atoms): 126 to 501 s each on 16 vCPUs (AMD EPYC, Intel Xeon).", "optB88-vdW single point on a slab in our DFT code, with a search for lower electronic states, 2 runs (84 to 95 atoms): 29 to 98 s each on 16 vCPUs (AMD EPYC, Intel Xeon).", "RPBE single point on a slab in our DFT code, with a search for lower electronic states, 2 runs (84 to 95 atoms): 28 to 43 s each on 16 vCPUs (AMD EPYC).", "searches for saddles and their ends with a learned potential, and not DFT (95 atoms): 36 s on one shared H100.", "rev-vdW-DF2 force constants of an adsorbate by finite differences in our DFT code, 2 runs (95 atoms): 434 to 938 s each on 16 vCPUs (AMD EPYC, Intel Xeon)."]}